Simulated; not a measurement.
{"formula": "ScPt", "space_group": "Cmcm", "property": "plasma frequency and Fermi velocity", "method": {"name": "r²SCAN", "program": "The DFT code and BoltzTraP2 26.3.1", "known_error": "In our tests on 28 metals, its plasma frequencies missed the measured ones by 13% in the median and were mostly too high, most of all in the magnets Fe and FeSn, at 1.7 and 2.6 times the measured."}, "notes": ["BoltzTraP2 interpolated the bands from 654 irreducible k-points. The sums over the Fermi surface are at 300 K, without spin–orbit coupling. The plasma frequency is Drude's, unscreened. All electrons are taken to have one mean free path λ, which isn't calculated. Correlations that make electrons heavier are left out."], "values": {"plasma_frequency_eV": 4.27, "rms_fermi_velocity_1e5_m_per_s": 4.78, "resistivity_times_mean_free_path_1e-16_ohm_m2": 14.2, "lowest_plasma_frequency_eV": 2.7, "highest_plasma_frequency_eV": 5.53, "resistivity_times_mean_free_path_along_best_axis_1e-16_ohm_m2": 9.55, "resistivity_times_mean_free_path_along_worst_axis_1e-16_ohm_m2": 29.1}, "structure": {"cell": {"a": 3.398, "b": 19.407, "c": 4.394}, "sites": [["Sc", "4c", 0, 0.0596, 0.25], ["Sc", "4c", 0, 0.8072, 0.25], ["Pt", "4c", 0, 0.4418, 0.25], ["Pt", "4c", 0, 0.6675, 0.25]], "relaxed_in": "r²SCAN", "starting_structure": "a calculated one from the Open Quantum Materials Database"}, "ground_state": {"method": "r²SCAN", "program": "dft", "energy_above_hull_meV_per_atom": 0, "magnetic_order": "none"}, "notes_on_the_results": {"notes": ["The plasma frequency is 5.53 eV along a, 4.12 along c and 2.70 along b, with a root mean square of 4.27. On their own k-mesh, these sums have 0.55 states per eV and atom at the Fermi level.", "The resistivity times λ is 9.55 × 10⁻¹⁶ Ω m² along a, 13.8 along c and 29.1 along b, with a harmonic mean of 14.2."]}, "run_times": {"this_property": ["r²SCAN single point with band energies (8 atoms, 384 k-points, bands at 108 k-points): 58 s on 4 vCPUs (Intel Xeon).", "r²SCAN single point with band energies, 4 runs (8 atoms, 384 k-points): from 6 s (bands at 320 k-points) to 20 s (bands at 654 k-points) on 16 vCPUs, summing to 51 s.", "BoltzTraP2, band interpolation and Boltzmann transport, 3 runs (8 atoms, 6 bands): from 5 s (265 irreducible k-points) to 11 s (654 irreducible k-points) on 4 vCPUs, summing to 23 s.", "Together these used 19 vCPU-minutes."]}}